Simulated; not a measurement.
{"formula": "CaZnPb", "space_group": "P6_3/mmc", "property": "band gap", "method": {"name": "HSE06, without phonons or spin–orbit coupling, but for the values that name the coupling", "program": "dft", "known_error": "In our tests HSE06 closed several narrow gaps, of up to 0.3 eV, and an optical one of 0.75 eV. A zero can also be false where the real crystal has a lower symmetry."}, "notes": ["The remaining notes are on the crystal's structure and ground state.", "A real form can lie above another if it is made at high pressure or temperature. DFT can also misrank two forms, as r²SCAN puts rutile above anatase, and hcp Co above bcc."], "values": {"band_gap_eV": 0.0, "band_gap_with_spin_orbit_eV": 0.0}, "structure": {"cell": {"a": 4.623, "c": 8.476}, "sites": [["Ca", "2a", 0, 0, 0], ["Zn", "2c", "1/3", "2/3", 0.25], ["Pb", "2d", "1/3", "2/3", 0.75]], "relaxed_in": "r²SCAN", "starting_structure": "a calculated one from the Materials Project"}, "ground_state": {"method": "r²SCAN", "program": "dft", "energy_above_hull_meV_per_atom": 45, "band_gap_eV": 0.0, "band_gap_with_spin_orbit_eV": 0.0, "magnetic_order": "none"}, "notes_on_the_results": {"notes": ["The valence and conduction bands overlap, by at least 0.57 eV.", "When HSE06 is made self-consistent with spin–orbit coupling, any gap is still under 0.05 eV.", "The remaining notes are on the crystal's structure and ground state.", "The crystal lies 45 meV per atom above another structure of this formula, one from the Materials Project in space group P6_3mc.", "Spin–orbit coupling takes the ground state's density of states at the Fermi level from 0.08 to 0.11 per eV per atom."]}, "run_times": {"this_property": ["HSE06 single point with band energies (6 atoms, 144 k-points, bands at 2 k-points): 16 s on 16 vCPUs (AMD EPYC).", "HSE06+SOC single point (6 atoms, 144 k-points): 85 s on 16 vCPUs (AMD EPYC).", "Together these used 27 vCPU-minutes."]}}